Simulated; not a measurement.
{"formula": "BiB3O6", "space_group": "C2", "property": "the elastic constants, and the bulk, shear and Young's moduli", "method": {"name": "small strains, starting from the crystal as relaxed in optB86b-vdW", "program": "VASP 6.6.1", "run_in": "optB86b-vdW", "as_run": ["VASP strained the relaxed crystal, in optB86b-vdW."], "by_quantity": ["bulk modulus: optB86b-vdW, Hill's mean"], "in_general": "The cell is strained slightly along each independent direction, its atoms are relaxed, and the elastic constants are read from the stresses, in the ground state's own method and magnetic order. The moduli are Hill's means for a dense polycrystal at 0 K. They say how a perfect crystal gives at first, and nothing of when it yields or breaks. Our DFT code, VASP or ABINIT gives the forces and stresses, and our own scripts fit the constants to them. Outside our DFT code they also relax the atoms, and they correct VASP's stress for its cutoff."}, "notes": ["VASP strained the relaxed crystal, in optB86b-vdW."], "caution": "Some of these results are doubtful; see the notes after them.", "values": {"bulk_modulus_in_GPa": 47, "shear_modulus_in_GPa": 32, "Young's_modulus_in_GPa": 78}, "structure": {"cell": {"a": 7.25, "b": 4.857, "c": 6.529, "beta": 104.72}, "sites": [["Bi", "2a", 0, 0, 0], ["B", "2b", 0, 0.682, 0.5], ["B", "4c", 0.2486, 0.5358, 0.3052], ["O", "4c", 0.0914, 0.8665, 0.6828], ["O", "4c", 0.1431, 0.5067, 0.4473], ["O", "4c", 0.2098, 0.6914, 0.1233]], "relaxed_in": "optB86b-vdW", "starting_structure": "a measured one from the Crystallography Open Database"}, "notes_on_the_results": {"notes": ["Elastic constants in GPa (atoms relaxed under strains of about 1%, x along a and y in the plane of a and b): C₁₁ = 223, C₁₂ = 62.6, C₁₃ = 67.1, C₂₂ = 40.2, C₂₃ = 8.0, C₃₃ = 125, C₄₄ = 17.9, C₅₅ = 80.6, C₆₆ = 70.9, C₁₅ = −61.1, C₂₅ = 12.3, C₃₅ = −54.0, C₄₆ = −3.8.", "A polycrystal, by Hill's mean: bulk modulus 47.4 GPa, shear modulus 31.7 GPa, Young's modulus 77.7 GPa, Poisson's ratio 0.23. The crystal is so anisotropic that the mean is only a rough guide, since Reuss's and Voigt's bounds put the bulk modulus between 21.0 and 73.7 GPa and the shear modulus between 12.8 and 50.6 GPa."]}, "run_times": {"this_calculation": ["The learned potential PET-OMat, finite-difference Hessian to precondition DFT's relaxation, 9 runs (10 atoms): 8 to 11 s each on 4 vCPUs (AMD EPYC), summing to 88 s.", "VASP, optB86b-vdW relaxation in a fixed cell for the elastic constants, 9 runs (10 atoms, 180 k-points): from 61 s (2 steps) to 4.7 min (4 steps) on 16 vCPUs, summing to 27 min.", "Together these used 7.3 vCPU-hours."]}}